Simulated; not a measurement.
{"formula": "MoN2", "space_group": "P-6m2", "property": "quasiparticle band gap", "method": {"name": "G₀W₀ from r²SCAN, without phonons or spin–orbit coupling, but for the values that name the coupling", "program": "dft", "known_error": "In our tests on nine chalcogenides, nitrides and silicides of early transition metals, G₀W₀ from r²SCAN missed the measured gap by 0.15 eV on average, and was usually too wide."}, "notes": ["For the gap with spin–orbit coupling, each band edge is moved as the coupling moves it in r²SCAN.", "The DFT code gives the quasiparticle levels, and our own scripts extrapolate them in plane waves and k-points and interpolate them onto a denser mesh of k-points.", "Coordinates of k are in the reciprocal axes of the conventional cell."], "caution": "The crystal's structure or ground state is in some doubt; see the notes after the results.", "structure": {"cell": {"a": 2.906, "c": 3.876}, "sites": [["Mo", "1a", 0, 0, 0], ["N", "2h", "1/3", "2/3", 0.3205]], "relaxed_in": "r²SCAN", "starting_structure": "a calculated one from the Open Quantum Materials Database"}, "values": {"band_gap_eV": 1.28, "gap_type": "indirect", "valence_top_at": "H", "conduction_bottom_at": "K", "least_direct_gap_eV": 1.64, "least_direct_gap_at": "near k = (0.31, 0.31, 0.5)", "numerical_error_eV": 0.06, "quasiparticle_weight_at_valence_top": 0.77, "quasiparticle_weight_at_conduction_bottom": 0.77, "gap_between_the_same_states_in_r²SCAN_eV": 1.04, "gap_between_the_same_states_with_bare_exchange_eV": 5.1, "band_gap_with_spin_orbit_eV": 1.22, "least_direct_gap_with_spin_orbit_eV": 1.63}, "ground_state": {"method": "r²SCAN", "program": "dft", "energy_above_hull_meV_per_atom": 41, "band_gap_eV": 1.04, "magnetic_order": "none"}, "notes_on_the_results": {"notes": ["On 648 k-points, with the screening and the empty bands cut off at 100 eV, G₀W₀'s gap is an unconverged 1.19 eV. Extrapolating the mesh, from 288 and 648 points, changes that by 0.00 eV. Extrapolating the basis, by runs with harder PAW files and cutoffs of up to 600 eV on a coarser mesh, changes it by +0.10 eV. The numerical error is about ±0.06 eV, mostly from the basis.", "The remaining notes are on the crystal's structure and ground state.", "Another structure of this formula, one built by analogy in space group P6_3/mmc, lies 10 meV per atom below the crystal."]}, "run_times": {"this_property": ["G₀W₀@r²SCAN quasiparticle energies with their ground state, 2 runs (3 atoms, 76 bands, 100 eV screening cutoff): 9 s (288 k-points) and 19 s (648 k-points) on 4 vCPUs (AMD EPYC).", "G₀W₀@r²SCAN quasiparticle energies with their ground state, 4 runs (3 atoms, 18 k-points): from 5 s (76 bands, 100 eV screening cutoff) to 31 s (958 bands, 600 eV screening cutoff) on 4 vCPUs (AMD EPYC), summing to 57 s.", "r²SCAN single point with band energies (3 atoms, 384 k-points, bands at 88 k-points): 4 s on 4 vCPUs (AMD EPYC).", "r²SCAN+SOC single point with band energies (3 atoms, 384 k-points, with a search for the band edges over many further k-points): 7 s on 4 vCPUs (AMD EPYC).", "Together these used 6.4 vCPU-minutes."]}}